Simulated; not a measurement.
{"formula": "HfO2", "space_group": "P4_2/nmc", "property": "point defect", "of": {"defect": "Zr on Hf's site"}, "method": {"name": "r²SCAN supercell at one k-point, searched from several starting structures in PBEsol, corrected for its size, and set against HSE06's band edges", "program": "VASP 6.6.1, with our DFT code for the band edges and the permittivity, and pydefect 0.10.1 for the correction", "known_error": "This sort of defect wasn't checked systematically, but donors' levels deeper than 0.1 eV were 0.4 eV from measured ones on average, and anion vacancies' 0.6 eV; formation energies were 0.5 eV off for Schottky and Frenkel pairs, nearly all in halides, and a like calculation of neutral oxygen vacancies was 0.8 eV off."}, "notes": ["Charges from +2 to −4 were calculated, in a supercell of 60 atoms whose images lie 9.5 Å apart. There, at one mean-value k-point, away from Γ, VASP relaxed 27 defect structures with PBEsol, and then, with r²SCAN, the best at each charge that the defect held. A relaxation stops, often at its first step in the second functional, once it is predicted to gain under 4 meV more in the first or 8 meV in the second, and that gain is counted. One that runs out of steps may have up to 50 meV left. The size correction (after Kumagai and Oba) uses a static permittivity of 17 to 174 by axis.", "An electron that might trap itself beside it wasn't sought. This Zr has no valence electron left to give once the defect's charge is 0, so at +2 the further holes are on the host's atoms, some of which may have formed a new bond. Only the nearest neighbours are listed, so longer bonds may be left out.", "The remaining notes are on the crystal's structure and ground state.", "The gap in r²SCAN is typically 20 to 30% too narrow, by our tests."], "caution": "Some of these results are doubtful; see the notes after them.", "structure": {"origin_choice": 2, "cell": {"a": 3.577, "c": 5.203}, "sites": [["Hf", "2a", 0.75, 0.25, 0.75], ["O", "4d", 0.25, 0.25, 0.0539]], "relaxed_in": "r²SCAN", "starting_structure": "a calculated one from the Materials Project"}, "values": {"stable_charges": null, "transition_levels": null}, "ground_state": {"method": "r²SCAN", "program": "our DFT code", "energy_above_hull_meV_per_atom": 48, "magnetic_order": "none"}, "notes_on_the_results": {"notes": ["The band edges are HSE06's, by our DFT code, 6.4 eV apart. Aligned by the mean electrostatic potential, HSE06's valence-band top lies 0.68 eV below r²SCAN's, and its conduction-band bottom 0.44 eV above r²SCAN's, whose gap is 5.25 eV with the supercell's settings. These values leave out spin–orbit coupling, which hardly changes the ground state's gap. Unless it is said below, a deep level stays put while those edges move, so its depth changes by that edge's shift.", "The defect's levels aren't settled, since at a charge of −2, −3 and −4 the whole cell rearranged. Started from the same rearrangement, the perfect supercell gains nothing that matters in PBEsol, so the rearrangement is the defect's own, and reaches too far for this cell.", "The study goes on without counting those runs of the defect, so none of the numbers below is settled. That leaves no calculated state at a charge of −3, though one there may be stable. It may lie far lower, so any formation energy below may be far too high, and any charge beyond those that were calculated is a guess. As the Fermi level rises through the gap, the defect's charge goes from +2 to 0, then −4. (+2/0) lies 1.15 eV above the valence-band top and 5.22 eV below the conduction-band bottom. It takes more than one electron at once (negative U), and there the charge +1 lies 0.56 eV higher. (0/−4) isn't settled: at a charge of −3, a state that holds its hole may be missing. The charge of 0 may not be stable at all, since the state at a charge of −3 may lie lower.", "At a charge of 0, it has 8 O at 2.07 to 2.41 Å, where Hf had 8 O at 2.06 to 2.39 Å. At a charge of +2, it has 7 O at 2.01 to 2.31 Å, where Hf had 8 O at 2.06 to 2.39 Å (of which 1 O is now 2.66 Å away), and lies 0.3 Å off the site, and one O atom has moved 1.2 Å off its site. At a charge of −4, it has 7 O at 2.20 to 2.51 Å, where Hf had 8 O at 2.06 to 2.39 Å (of which 1 O is now 2.84 Å away), and lies 0.4 Å off the site.", "Formation energy, not settled: 0.27 eV with the Fermi level in mid-gap (−2.04 eV at the valence-band top and −3.30 eV at the conduction-band bottom), under the conditions of growth that favour the defect most, with chemical potentials, counted from the elements at 0 K, of −0.39 eV for Zr and −0.43 eV for Hf, in equilibrium with solid ZrO₂ from the Materials Project. Where the energy is below zero, the defect would form until it had moved the Fermi level.", "At a charge of −1 the defect can capture a hole from the valence-band top, which frees 5.72 eV. Its luminescence isn't settled, since its levels aren't, so these numbers are only for information. The atoms then move, by 1.8 amu^½ Å in mass-weighted distance, and give 1.01 eV to phonons, so the emission peaks at 4.70 eV. Of that relaxation, 0.45 eV is the correction for the cell's size, mostly for the ions' polarisation beyond it. The motion and its forces are only those within the cell. By the forces that set off that motion, the phonons' mean energy is 69 meV, and so the Huang–Rhys factor is 15. That makes the band 0.62 eV wide at half its height in the cold, and 0.67 eV at 300 K. The two states' parabolas cross 5.4 eV up, which is the classical barrier to capture without light. Any error in HSE06's gap passes into these energies. This capture is at the level (0/−1), 5.72 eV above the valence-band top and 0.65 eV below the conduction-band bottom. That isn't among the levels above, since the state at a charge of −1 misses being stable by 0.24 eV where it comes nearest. In that state, with one unpaired electron and 79% of the atoms' spin on one Zr, it has 8 O at 2.16 to 2.44 Å, where Hf had 8 O at 2.06 to 2.39 Å.", "At a charge of −2, −3 and −4 at least one starting structure didn't settle, or rearranged the whole cell, and is left out. Where Zr has a partly filled d or f shell, its levels are less sure, since r²SCAN misplaces such a shell.", "These further numbers aren't settled. States at a charge of −2, −3 and −4 aren't counted, since the whole cell rearranged. If they are counted, then by r²SCAN's own states, at +2, +1, 0, −1, −2, −3 and −4, (0/−2) lies 1.05 eV below the conduction-band bottom, (−2/−3) lies 1.01 eV below the conduction-band bottom and (−3/−4) lies 0.79 eV below the conduction-band bottom.", "The remaining notes are on the crystal's structure and ground state.", "The crystal lies 48 meV per atom above another structure of this formula, a measured one (COD 1528988) in space group P2_1/c."]}, "run_times": {"this_property": ["Our DFT code, r²SCAN single point (6 atoms, 150 k-points): 5 s on 4 vCPUs (AMD EPYC).", "Our DFT code, HSE06 single point with band energies (6 atoms, 72 k-points, bands at 3 k-points): 16 s on 16 vCPUs (AMD EPYC).", "Our DFT code, r²SCAN single point with band energies (6 atoms, 256 k-points, bands at 4 k-points): 7 s on 4 vCPUs (AMD EPYC).", "Our DFT code, r²SCAN DFPT Γ-point phonons, permittivity and Born charges with their ground state (6 atoms, 150 k-points, further k-points of its own for the field's response): 28 s on 4 vCPUs (AMD EPYC).", "pydefect, finite-size charge corrections, 39 runs: 2 to 4 s each on 4 vCPUs, summing to 99 s.", "Its runs, timed or not, include those on the perfect crystal, and any on an element, but not those behind its hull of competing phases."]}}